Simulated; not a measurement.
{"formula": "MnBe12", "space_group": "I4/mmm", "property": "electric field gradients and quadrupole couplings", "method": {"name": "r²SCAN", "program": "dft", "known_error": "In our tests on 74 crystals, none a known magnet or with a U, 83 quadrupole couplings lay typically 10% from the measured ones, but small ones can be far off, and in four salts with nearly degenerate d orbitals Fe's Mössbauer splittings were mostly 1.6 to 3 times too large."}, "notes": ["The gradients are for atoms at rest. Vzz is the tensor's principal value of largest size. A coupling is the size of eQVzz/h, for the isotope's tabulated quadrupole moment Q (Stone, IAEA, INDC(NDS)-0833, 2021). A site's number counts its element's sites in the structure's order.", "The gradients are those of the magnetic state, whose order, uneven filling of the orbitals or slight distortion can give a site a gradient or an asymmetry that the structure's symmetry forbids. Where it makes a site's atoms differ, the largest is given. An NQR line leaves out the hyperfine field of that order, which would split it.", "The remaining notes are on the crystal's structure and ground state.", "r²SCAN can give a metal moments that are too large, or that the real one lacks, and can choose the wrong order."], "caution": "Some of these results are doubtful; see the notes after them.", "structure": {"cell": {"a": 7.211, "c": 4.114}, "sites": [["Mn", "2a", 0, 0, 0], ["Be", "8f", 0.25, 0.25, 0.25], ["Be", "8i", 0.3482, 0, 0], ["Be", "8j", 0.2857, 0.5, 0]], "relaxed_in": "r²SCAN", "starting_structure": "a calculated one from the Materials Project"}, "values": {"sites": {"Mn": {"Vzz_1e21_V_per_m2": -0.72, "asymmetry": 0.0, "Vzz_axis": "along c", "isotope": "55Mn", "quadrupole_coupling_size_MHz": 5.72, "highest_NQR_line_MHz": 1.72}, "Be1": {"Vzz_1e21_V_per_m2": -0.19, "asymmetry": 0.89, "isotope": "9Be", "quadrupole_coupling_size_MHz": 0.243, "highest_NQR_line_MHz": 0.137}, "Be2": {"Vzz_1e21_V_per_m2": 0.17, "asymmetry": 0.56, "isotope": "9Be", "quadrupole_coupling_size_MHz": 0.212, "highest_NQR_line_MHz": 0.111}, "Be3": {"Vzz_1e21_V_per_m2": 0.23, "asymmetry": 0.55, "isotope": "9Be", "quadrupole_coupling_size_MHz": 0.293, "highest_NQR_line_MHz": 0.154}}}, "ground_state": {"method": "r²SCAN", "program": "dft", "energy_above_hull_meV_per_atom": 9, "magnetic_order": "ferromagnetic"}, "notes_on_the_results": {"notes": ["By Löwdin's projections, Mn's d orbitals hold 5.68 electrons, and dxy + dx²−y² − (dxz + dyz)/2 − dz² is −0.02, with z along the axis of Vzz. These counts move charge from anions to cations, so they compare only between sites with like neighbours, and to about 0.03 electron. A positive imbalance makes Vzz more positive, but uneven p orbitals, which aren't counted, often outweigh it.", "At Be1, Be2 and Be3, a coarser mesh of k-points may change the gradient by up to a quarter, or by 0.04 × 10²¹ V/m² where it is small.", "Where the asymmetry is near 1, Vzz's sign and axis say little."]}, "run_times": {"this_property": ["r²SCAN single point with electric field gradients, 2 runs (13 atoms, spin-polarised): 10 s (864 k-points) and 20 s (2,048 k-points) on 16 vCPUs (AMD EPYC).", "r²SCAN single point (13 atoms, 864 k-points, spin-polarised): 14 s on 16 vCPUs (AMD EPYC).", "Together these used 12 vCPU-minutes."]}}